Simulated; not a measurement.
{"formula": "Rb3AgMg2Cl8", "space_group": "P-3m1", "property": "orbital make-up of the electronic states", "method": {"name": "r²SCAN+rVV10, with Löwdin's projections of the states", "program": "our DFT code", "known_error": "In our tests on 61 crystals, our DFT code and VASP agreed within 0.05 eV on a centre and 1 point on a share nine times in ten, but another choice of orbitals often changes a share by 10 to 60% of itself, and typically moves a centre by 0.1 eV, or by 0.3 for an early metal's d and 0.7 for a metal's p."}, "notes": ["Our DFT code projects the states on free atoms' orbitals, made orthogonal by Löwdin's method, and our own script averages over energy, so counts and shares are approximate.", "A shell's centre is the mean energy of the middle 80% of its filled states, over all its element's atoms, and its marks are the means around their 10% and 90% points. Its count includes its share of the bonds, so a formally empty shell has one too.", "Energies are from the valence-band top, and states are counted down to −12 eV, or −17 for Rb 4p and Cl 3p. A shell may have gaps between its marks, so its centre is a mean and needn't be a level. Weight in a distant band can pull a mark far out, and the centre too.", "The shares of the highest filled and the lowest empty state are means over any states that are degenerate with them. Those within 0.3 eV can differ, since a flatter band nearby can outweigh that state.", "These states are calculated without spin–orbit coupling, which would split Rb 4p.", "The remaining notes are on the crystal's structure and ground state.", "r²SCAN+rVV10 puts Cu's and Ag's filled d levels too high, so such a compound's gap is typically 1 to 2 eV too narrow, and can close."], "caution": "Some of these results are doubtful; see the notes after them.", "structure": {"cell": {"a": 7.16, "c": 9.204}, "sites": [["Rb", "1a", 0, 0, 0], ["Rb", "2d", "1/3", "2/3", 0.3877], ["Ag", "1b", 0, 0, 0.5], ["Mg", "2d", "1/3", "2/3", 0.8035], ["Cl", "2d", "1/3", "2/3", 0.0504], ["Cl", "6i", 0.165, 0.835, 0.6908]], "relaxed_in": "r²SCAN+rVV10", "starting_structure": "a calculated one from the Alexandria database"}, "values": {"filled_shells": {"Rb 4p": {"electrons_per_atom": 6.0, "centre_eV": -9.44, "lower_mark_eV": -9.5, "upper_mark_eV": -9.4}, "Ag 4d": {"electrons_per_atom": 9.9, "centre_eV": -1.37, "lower_mark_eV": -3.2, "upper_mark_eV": -0.1}, "Cl 3p": {"electrons_per_atom": 5.8, "centre_eV": -1.96, "lower_mark_eV": -3.4, "upper_mark_eV": -1.0}}, "shares_within_0.3_eV_of_the_valence_band_top_percent": {"Ag 4d": 58, "Cl 3p": 38, "the rest": 4}, "shares_within_0.3_eV_of_the_conduction_band_bottom_percent": {"Cl 3p": 4, "the rest": 96}, "shares_of_the_highest_filled_state_percent": {"Ag 4d": 56, "Cl 3p": 42, "the rest": 2}, "shares_of_the_lowest_empty_state_percent": {"Cl 3p": 2, "the rest": 98}}, "ground_state": {"method": "r²SCAN+rVV10", "program": "our DFT code", "energy_above_hull_meV_per_atom": 71, "magnetic_order": "none"}, "notes_on_the_results": {"notes": ["The highest energy at which Rb 4p holds most of the states is −9.37 eV, and the next band begins 4.90 eV above that.", "The rest of the states lies in shells that aren't named, such as most elements' outer s, or in no orbital, as between the atoms. At the conduction-band bottom it is so large that the named shells are a poor description. Most metals' empty p shells aren't projected on, so their neighbours' counts and shares take in part of that weight."]}, "run_times": {"this_property": ["Our DFT code, r²SCAN+rVV10 single point with density of states (14 atoms, 48 k-points, 486-point k-mesh for the density of states): 30 s on 16 vCPUs (Intel Xeon)."]}}